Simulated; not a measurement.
{"formula": "SrAu9In2", "space_group": "R-3m", "property": "electric field gradients and quadrupole couplings", "method": {"name": "r²SCAN", "program": "dft", "known_error": "These runs use's own PAW data, which differ from the ground state's."}, "notes": ["The gradients are for atoms at rest. Vzz is the tensor's principal value of largest size. A coupling is the size of eQVzz/h, for the isotope's tabulated quadrupole moment Q (Stone, IAEA, INDC(NDS)-0833, 2021). A site's number counts its element's sites in the structure's order.", "Spin–orbit coupling is left out, which can move the gradients at and beside Au and In. In our tests it moved some heavy elements' by next to nothing, and Bi's in Bi₂Se₃ by over half."], "caution": "Some of these results are doubtful; see the notes after them.", "values": {"sites": {"Sr": {"Vzz_1e21_V_per_m2": 4.91, "asymmetry": 0.0, "isotope": "87Sr", "quadrupole_coupling_size_MHz": 36.2, "highest_NQR_line_MHz": 6.03}, "Au1": {"Vzz_1e21_V_per_m2": -26.1, "asymmetry": 0.0, "Vzz_axis": "along c", "isotope": "197Au", "quadrupole_coupling_size_MHz": 345, "highest_NQR_line_MHz": 172}, "Au2": {"Vzz_1e21_V_per_m2": -26.4, "asymmetry": 0.0, "Vzz_axis": "along c", "isotope": "197Au", "quadrupole_coupling_size_MHz": 349, "highest_NQR_line_MHz": 175}, "Au3": {"Vzz_1e21_V_per_m2": -21.9, "asymmetry": 0.56, "Vzz_axis": "at 42° to its shortest bond (to Au)", "isotope": "197Au", "quadrupole_coupling_size_MHz": 290, "highest_NQR_line_MHz": 152}, "In": {"Vzz_1e21_V_per_m2": -0.86, "asymmetry": 0.0, "isotope": "115In", "quadrupole_coupling_size_MHz": 16.0, "highest_NQR_line_MHz": 2.66}}}, "structure": {"cell": {"a": 5.646, "c": 27.086}, "sites": [["Sr", "3a", 0, 0, 0], ["Au", "3b", 0, 0, 0.5], ["Au", "6c", 0, 0, 0.3335], ["Au", "18h", 0.1644, 0.8356, 0.2481], ["In", "6c", 0, 0, 0.1449]], "relaxed_in": "r²SCAN", "starting_structure": "a calculated one from the Alexandria database"}, "ground_state": {"method": "r²SCAN", "program": "dft", "energy_above_hull_meV_per_atom": 65, "magnetic_order": "none"}, "notes_on_the_results": {"notes": ["By Löwdin's projections in the DFT code, Au1's d orbitals hold 9.73 electrons, and dxy + dx²−y² − (dxz + dyz)/2 − dz² is +0.01, with z along the axis of Vzz; Au2's d orbitals hold 9.74 electrons, and dxy + dx²−y² − (dxz + dyz)/2 − dz² is +0.04, with z along the axis of Vzz; Au3's d orbitals hold 9.72 electrons, and dxy + dx²−y² − (dxz + dyz)/2 − dz² is +0.03, with z along the axis of Vzz. These counts move charge from anions to cations, so they compare only between sites with like neighbours, and to about 0.03 electron. A positive imbalance makes Vzz more positive, but uneven p orbitals, which aren't counted, often outweigh it.", "The gradient at Au1, Au2 and Au3 is less sure than the known error says. Those of linear gold(I) were 11 to 38% too small, and those of square-planar gold(III) up to 1.9 mm/s off, most of all where the measured one is near zero.", "At Sr and In, a coarser mesh of k-points may change the gradient by up to a quarter, or by 0.04 × 10²¹ V/m² where it is small."]}, "run_times": {"this_property": ["r²SCAN single point with electric field gradients (12 atoms, 864 k-points): 75 s on 4 vCPUs (Intel Xeon).", "r²SCAN single point with electric field gradients on a coarser k-mesh as a check (12 atoms, 392 k-points): 31 s on 4 vCPUs (Intel Xeon).", "r²SCAN single point (12 atoms, 392 k-points): 60 s on 4 vCPUs (Intel Xeon).", "Together these used 11 vCPU-minutes."]}}